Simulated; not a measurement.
{"formula": "TiMoCrMn", "space_group": "F-43m", "property": "magnetic ground state among collinear orders", "method": {"name": "r²SCAN", "program": "dft", "known_error": "On metals of V to Ni other than oxides and halides in our tests, it told rightly whether a magnet has a net moment or is an antiferromagnet in 82 of 96, made strong magnets' net moments 14% too large on average, and gave moments to 13 of 22 that have no magnetic order. Its competing phases and elements may have used any of our builds. Put on one zero, their energies agreed within 0.13 meV per atom in nine of ten, but about one magnetic run in fifty ended in another state."}, "notes": ["The moments are spins alone, and a site's is that within a sphere whose radius is about 0.4 of its atom's shortest bond.", "Moments that are too large can reverse the polarisation's sign, as they do in iron.", "r²SCAN puts the magnetic metals Cr, Fe and Co too low in energy beside many of their compounds, so one that has been made can seem unstable, most of all where that element is among its competing phases.", "In our tests r²SCAN made most magnetic metals' net moments too large, a few by over half. A weak moment can be several times too large, and even a large one may not be real."], "caution": "Some of these results are doubtful; see the notes after them.", "values": {"magnetic_order": "ferromagnetic", "kind_of_order_is_decided_in_this_method": true, "net_moment_μB_per_formula_unit": 0.8, "magnetisation_T": 0.18, "site_moments_μB": {"Ti": -0.39, "Mo": -0.46, "Cr": 0.93, "Mn": 0.93}, "spin_polarisation_at_fermi_level_percent": -72, "list_of_orders": [{"order": "parallel spins", "energy_meV_per_magnetic_atom": 0}, {"order": "no moments", "energy_meV_per_magnetic_atom": 39}, {"order": "spins opposed in 2/3 of the Cr–Cr pairs at 4.23 Å (no moment on Ti, no moment on Mo, 0.5 μB on Cr and 0.1 μB on Mn)", "energy_meV_per_magnetic_atom": 41}]}, "structure": {"cell": {"a": 5.981}, "sites": [["Ti", "4a", 0, 0, 0], ["Mo", "4b", 0.5, 0.5, 0.5], ["Cr", "4c", 0.25, 0.25, 0.25], ["Mn", "4d", 0.75, 0.75, 0.75]], "relaxed_in": "r²SCAN", "starting_structure": "a calculated one from the Alexandria database"}, "ground_state": {"method": "r²SCAN", "program": "dft", "energy_above_hull_meV_per_atom": 141}, "notes_on_the_results": {"notes": ["By their coarse meshes of k-points, the list's energies can be several meV off.", "The polarisation is averaged over about 0.1 eV, and is negative since it favours the minority spin.", "The opposed moments on Ti and Mo are too small to count in the order's name, and over 0.5 μB they would make it ferrimagnetic.", "This is the lowest state found from 27 collinear starts. The list's distances and energies, per Cr or Mn atom, are from rougher runs with fewer k-points, on the structure relaxed from parallel spins. With the two compared states relaxed and with the full k-points, the best other state lies 38 meV per Cr or Mn atom higher. The list leaves out further states, from +42 up."]}}